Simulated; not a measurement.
{"formula": "TaPt3", "space_group": "Pmmn", "property": "electron–phonon coupling and superconductivity", "method": {"name": "Harmonic phonons and their coupling to the electrons by linear response in PBEsol, with spin–orbit coupling, and then the isotropic Eliashberg equations, with an assumed μ* of 0.13, the conventional value (arXiv:cond-mat/9604124), which we take at the phonons' root mean square energy", "program": "dft", "known_error": "In our tests on 11 heavy superconductors it gave 0.4 to 3.4 times the measured transition temperatures, and typically 0.8 times."}, "notes": ["The mesh of phonons stands for a supercell 11 Å wide. The electrons' smearing of 0.4 eV, with which the phonons were calculated, can hide a weak charge-density wave. For the sums over the Fermi surface, the phonons and their coupling were interpolated onto a much denser mesh.", "A transition temperature of zero means that none was found down to 0.1 K.", "Our own script gets the gap at 0 K, which is Δ and not 2Δ, from the isotropic transition by Mitrović's fit, the coherence length from that gap, and the penetration depth from λ and the plasma energy, as means over directions for a crystal without defects.", "It's in PBEsol since we don't run r²SCAN's linear response with spin–orbit coupling."], "caution": "Some of these results are doubtful; see the notes after them.", "structure": {"origin_choice": 2, "cell": {"a": 4.584, "b": 5.563, "c": 4.892}, "sites": [["Ta", "2a", 0.25, 0.25, 0.1596], ["Pt", "2b", 0.25, 0.75, 0.1581], ["Pt", "4e", 0.25, -0.0001, 0.6658]], "relaxed_in": "r²SCAN", "starting_structure": "a measured one from the Crystallography Open Database"}, "values": {"electron_phonon_coupling_lambda": 0.37, "lambda_by_the_element_that_moves": {"Ta": 0.08, "Pt": 0.29}, "three_lowest_branches_share_of_lambda_percent": 20, "most_strongly_coupled_share_of_the_zone_that_gives_half_of_lambda_percent": 43, "superconducting_temperature_K": 0.14, "superconducting_temperature_at_other_mu_star_K": {"0.10": 0.39, "0.16": 0}, "superconducting_temperature_anisotropic_K": 0.16, "superconducting_temperature_by_mcmillans_formula_K": 0.16, "superconducting_temperature_by_allen_and_dynes_formula_K": 0.16, "superconducting_gap_meV": 0.021, "london_penetration_depth_nm": 73, "coherence_length_nm": 2400, "sommerfeld_coefficient_with_phonon_enhancement_mJ_per_K2_per_mol_of_formula_units": 6.8, "states_of_both_spins_at_fermi_level_per_eV_per_atom": 0.52, "plasma_energy_eV": 3.1, "root_mean_square_fermi_speed_1e6_m_per_s": 0.33, "coupling_weighted_logarithmic_mean_phonon_energy_meV": 13, "coupling_weighted_root_mean_square_phonon_energy_meV": 15, "lambda_times_mean_square_phonon_energy_meV2": 81, "phonon_energy_below_which_half_of_lambda_lies_meV": 14, "highest_phonon_energy_meV": 23}, "ground_state": {"method": "r²SCAN", "program": "dft", "energy_above_hull_meV_per_atom": 0, "magnetic_order": "none"}, "notes_on_the_results": {"notes": ["The values aren't for the structure given, but for the one to which it relaxes again in PBEsol without spin–orbit coupling, where its volume is 1.4% smaller.", "The anisotropic transition temperature is from equations that let the gap vary over the Fermi surface, and follow the density of states away from the Fermi level. At a quarter of that temperature, the middle 90% of the states at the Fermi level have gaps of 0.015 to 0.033 meV, a spread of 81% of their mean. With a transition under 1 K, that spread is unsure, and isn't among the values.", "With an eighth of the points on the mesh for the Fermi surface, λ comes out within 1%, and the transition within 0.1 K. The density of states on the mesh for the Fermi surface is 7% below the converged one, so λ is probably about as much too low. The figure that is given for the states at the Fermi level is the converged one, and not the mesh's. There were 2 runs, in which the phonons' mesh, the k-points and the Fermi surface's mesh stood for supercells of the following widths. At 11, 33 and 89 Å, the Fermi surface wasn't well resolved, and λ was 0.37. The run at 11, 33 and 133 Å gave this result. The phonons' own mesh wasn't refined. At q = (0, 0.5, 0), q = (0, 0.5, 0.5), q = (0.5, 0, 0), q = (0.5, 0, 0.5), q = (0.5, 0.5, 0) and q = (0.5, 0.5, 0.5) in the reciprocal axes of the cell that is given, where a distortion would double the primitive cell, the phonons are merely interpolated, so an instability there could be missed."]}, "run_times": {"this_property": ["PBEsol single point, 2 runs (8 atoms): 5 s (72 k-points) and 21 s (756 k-points) on 4 vCPUs (Intel Xeon).", "PBEsol relaxation (8 atoms, 300 k-points, 5 steps): 18 s on 4 vCPUs (Intel Xeon).", "PBEsol+SOC DFPT electron–phonon coupling with its ground state, Boltzmann resistivity and Eliashberg equations, 2 runs (8 atoms, 324 k-points, 12-point q-mesh): 2.5 h (6,144-point fine k- and q-mesh) and 3.8 h (20,736-point fine k- and q-mesh) on 60 vCPUs (Intel Xeon).", "Together these used 379 vCPU-hours."]}}